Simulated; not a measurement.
{"formula": "LaCo5P2", "space_group": "Immm", "property": "magnetic ground state among collinear orders", "method": {"name": "r²SCAN", "program": "dft", "known_error": "On metals of V to Ni other than oxides and halides in our tests, it told rightly whether a magnet has a net moment or is an antiferromagnet in 82 of 96, made strong magnets' net moments 14% too large on average, and gave moments to 13 of 22 that have no magnetic order. Its competing phases and elements may have used any of our builds. Put on one zero, their energies agreed within 0.13 meV per atom in nine of ten, but about one magnetic run in fifty ended in another state."}, "notes": ["The moments are spins alone, and a site's is that within a sphere whose radius is about 0.4 of its atom's shortest bond.", "A label such as Co1 counts that element's sites, in the structure's order.", "Moments that are too large can reverse the polarisation's sign, as they do in iron.", "r²SCAN puts the magnetic metals Cr, Fe and Co too low in energy beside many of their compounds, so one that has been made can seem unstable, most of all where that element is among its competing phases.", "In our tests r²SCAN made most magnetic metals' net moments too large, a few by over half. A weak moment can be several times too large, and even a large one may not be real."], "caution": "Some of these results are doubtful; see the notes after them.", "structure": {"cell": {"a": 3.709, "b": 6.344, "c": 8.92}, "sites": [["La", "2a", 0, 0, 0], ["Co", "2d", 0.5, 0, 0.5], ["Co", "8l", 0, 0.1863, 0.3484], ["P", "4j", 0.5, 0, 0.2618]], "relaxed_in": "r²SCAN", "starting_structure": "a calculated one from the Alexandria database"}, "values": {"magnetic_order": "ferrimagnetic", "kind_of_order_is_decided_in_this_method": true, "net_moment_μB_per_formula_unit": 2.39, "magnetisation_T": 0.27, "site_moments_μB": {"La": -0.09, "Co1": -0.34, "Co2": 0.81}, "spin_polarisation_at_fermi_level_percent": -16, "list_of_orders": [{"order": "the ground state's order (spins opposed in none of the Co2–Co2 pairs at 2.36 Å, all of the Co1–Co2 pairs at 2.58 Å and none of the Co2–Co2 pairs at 2.68 Å)", "energy_meV_per_magnetic_atom": 0}, {"order": "spins opposed in none of the Co2–Co2 pairs at 2.36 Å, none of the Co1–Co2 pairs at 2.58 Å and all of the Co2–Co2 pairs at 2.68 Å", "energy_meV_per_magnetic_atom": 6.5}, {"order": "spins opposed in all of the Co2–Co2 pairs at 2.36 Å, half of the Co1–Co2 pairs at 2.58 Å and half of the Co2–Co2 pairs at 2.68 Å", "energy_meV_per_magnetic_atom": 17.2}]}, "ground_state": {"method": "r²SCAN", "program": "dft", "energy_above_hull_meV_per_atom": 186}, "notes_on_the_results": {"notes": ["By their coarse meshes of k-points, the list's energies can be several meV off.", "The polarisation is averaged over about 0.1 eV, and is negative since it favours the minority spin.", "This is the lowest state found from 15 collinear starts. The list's distances and energies, per magnetic atom, are from rougher runs with fewer k-points, on the structure relaxed from parallel spins. Some spins of a parallel start turned over by themselves, so there is no relaxed parallel state to compare with. The list leaves out further states, from +28 up. The atoms that count as magnetic here are 4/5 of the Co."]}}